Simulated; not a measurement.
{"formula": "Zr5Al", "space_group": "P-62m", "property": "Bader charges", "method": {"name": "r²SCAN, with Bader's analysis of the density", "program": "our DFT code", "known_error": "In our tests on over 100 crystals, our DFT code's and VASP's mean charges of an element differed by 0.01 e in the median, and by about 0.3 e at most, in perchlorates, where our DFT code's match a calculation with all the electrons."}, "notes": ["A Bader charge is not an oxidation state: in a salt it's usually smaller, and in an alloy it also counts how the atoms share the space.", "Our own script averages the atoms' charges, and gives any maximum of the density on a bond between two like atoms of a non-metal or metalloid to those atoms.", "Electrons between the atoms, as in an electride, count as an atom's unless the density has a maximum there."], "caution": "The crystal's structure or ground state is in some doubt; see the notes after the results.", "values": {"mean_charges_e": {"Zr": 0.19, "Al": -0.96}, "mean_basin_volumes_Å3": {"Zr": 21.9, "Al": 23.3}}, "structure": {"cell": {"a": 5.494, "c": 5.075}, "sites": [["Zr", "2c", "1/3", "2/3", 0], ["Zr", "3g", 0.3168, 0, 0.5], ["Al", "1a", 0, 0, 0]], "relaxed_in": "r²SCAN", "starting_structure": "a calculated one from the Open Quantum Materials Database"}, "ground_state": {"method": "r²SCAN", "program": "our DFT code", "energy_above_hull_meV_per_atom": 67, "magnetic_order": "none"}, "notes_on_the_results": {"notes": ["The remaining notes are on the crystal's structure and ground state.", "Another structure of this formula, one from Alexandria in space group Cmmm, lies 31 meV per atom below the crystal."]}, "run_times": {"this_property": ["Our DFT code, r²SCAN single point with Bader charges (6 atoms, 810 k-points): 28 s on 4 vCPUs (Intel Xeon)."]}}